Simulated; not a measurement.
{"series": "added Cl, on bare Pd(110)", "what_changes": "the coverage", "about": "These values are gathered from the members' own records, and the series may have further members that aren't given here. A pair of members is compared in the methods that have both. The methods disagree on it if two put it in opposite orders, each by more than any stated margin, and it's otherwise too close to tell if one is within that margin. Signs are counted likewise. A percentage is null where the mean size is within the margin. Agreement between methods doesn't show that they're right.", "quantities": [{"quantity": "the mean energy of 1/2 Cl₂(g) → Cl(surface), in eV", "methods_and_checks": ["r²SCAN+rVV10, on the lowest structures that a search on learned potentials and DFT's relaxations found. A mean or a change counts from the starting surface. RPBE and rev-vdW-DF2 are single points on the r²SCAN+rVV10 structures and lattice, and of those only rev-vdW-DF2 has dispersion. The cell keeps the untreated lattice, so a modified layer can be strained. Energies have no zero-point, thermal or spin–orbit terms, and none is a barrier. Against measurements, r²SCAN+rVV10 overbound atoms on metals by a mean 12% of their bonds (28% for halogens), where RPBE erred by 5%, and its shifts of levels were off by 38%. Both missed our marks."], "members": [{"member": "1.2 per nm², or 1/8 for each (1×1) cell of the unreconstructed face", "note": "The added atoms lie on the surface, and break none of its back bonds. Its own record lists a doubt.", "r²SCAN+rVV10": -2.21, "RPBE": -1.54, "rev-vdW-DF2": -1.96}, {"member": "2.3 per nm², or 1/4 for each (1×1) cell of the unreconstructed face", "note": "The added atoms lie on the surface, and break none of its back bonds. Its own record lists a doubt.", "r²SCAN+rVV10": -2.19, "RPBE": -1.51, "rev-vdW-DF2": -1.94}, {"member": "4.7 per nm², or 1/2 for each (1×1) cell of the unreconstructed face", "note": "The added atoms lie on the surface, and break none of its back bonds. Its own record lists a doubt.", "r²SCAN+rVV10": -2.14, "RPBE": -1.45, "rev-vdW-DF2": -1.92}, {"member": "7.0 per nm², or 3/4 for each (1×1) cell of the unreconstructed face", "note": "The added atoms lie on the surface, and break none of its back bonds. Its own record lists a doubt.", "r²SCAN+rVV10": -2.0, "RPBE": -1.21, "rev-vdW-DF2": -1.77}, {"member": "9.3 per nm², or 1 for each (1×1) cell of the unreconstructed face", "note": "Back bonds broken in the cell: 6. Added atoms that lie beneath a neighbour: 0. Atoms other than H, N, O, S and halogens that lie over 1.2 Å from the starting places that they best match: 1 Pd (up to 4.4 Å; 1 lifted by over 1.5 Å, and at most 2.3). New bonds among the surface's own atoms: 1 Pd–Pd. Its own record lists a doubt.", "r²SCAN+rVV10": -1.74, "RPBE": -1.01, "rev-vdW-DF2": -1.53}, {"member": "14.0 per nm², or 3/2 for each (1×1) cell of the unreconstructed face", "note": "Back bonds broken in the cell: 26. Added atoms that lie beneath a neighbour: 8. Atoms other than H, N, O, S and halogens that lie over 1.2 Å from the starting places that they best match: 4 Pd (up to 4.2 Å; 4 lifted by over 1.5 Å, and at most 3.0). Its own record lists a doubt.", "r²SCAN+rVV10": -1.48, "RPBE": -0.89, "rev-vdW-DF2": -1.3}, {"member": "18.7 per nm², or 2 for each (1×1) cell of the unreconstructed face", "note": "Back bonds broken in the cell: 44. Added atoms that lie beneath a neighbour: 8. Atoms other than H, N, O, S and halogens that lie over 1.2 Å from the starting places that they best match: 8 Pd (up to 4.7 Å; 6 lifted by over 1.5 Å, and at most 4.0). With so many moved, another matching of the atoms could give far fewer broken and new bonds. New bonds among the surface's own atoms: 2 Pd–Pd. Its own record lists a doubt.", "r²SCAN+rVV10": -1.35, "RPBE": -0.76, "rev-vdW-DF2": -1.17}], "agreement": {"margin": 0.03, "all methods": {"on_each_member's_sign": {"agree": 7, "disagree": 0}, "on_each_pair's_order": {"agree": 19, "disagree": 0, "too_close_to_tell": 2}}, "RPBE against r²SCAN+rVV10": {"on_each_member's_sign": {"agree": 7, "disagree": 0}, "on_each_pair's_order": {"agree": 20, "disagree": 0, "too_close_to_tell": 1}, "mean_difference": 0.677, "mean_absolute_difference_as_percent_of_the_mean_size": 36.2, "mean_absolute_difference_in_changes_between_members_as_percent_of_their_mean_size": 20.5}, "rev-vdW-DF2 against r²SCAN+rVV10": {"on_each_member's_sign": {"agree": 7, "disagree": 0}, "on_each_pair's_order": {"agree": 19, "disagree": 0, "too_close_to_tell": 2}, "mean_difference": 0.217, "mean_absolute_difference_as_percent_of_the_mean_size": 11.6, "mean_absolute_difference_in_changes_between_members_as_percent_of_their_mean_size": 8.4}}}, {"quantity": "the change of the work function, in eV", "methods_and_checks": [{"for": ["1.2 per nm², or 1/8 for each (1×1) cell of the unreconstructed face", "2.3 per nm², or 1/4 for each (1×1) cell of the unreconstructed face", "4.7 per nm², or 1/2 for each (1×1) cell of the unreconstructed face", "7.0 per nm², or 3/4 for each (1×1) cell of the unreconstructed face"], "about": "r²SCAN+rVV10, on the lowest structures that a search on learned potentials and DFT's relaxations found. A mean or a change counts from the starting surface. RPBE and rev-vdW-DF2 are single points on the r²SCAN+rVV10 structures and lattice, and of those only rev-vdW-DF2 has dispersion. The cell keeps the untreated lattice, so a modified layer can be strained. Energies have no zero-point, thermal or spin–orbit terms, and none is a barrier. Against measurements, r²SCAN+rVV10 overbound atoms on metals by a mean 12% of their bonds (28% for halogens), where RPBE erred by 5%, and its shifts of levels were off by 38%. Both missed our marks."}, {"for": ["9.3 per nm², or 1 for each (1×1) cell of the unreconstructed face", "14.0 per nm², or 3/2 for each (1×1) cell of the unreconstructed face", "18.7 per nm², or 2 for each (1×1) cell of the unreconstructed face"], "about": "r²SCAN+rVV10, on the lowest structures that a search on learned potentials and DFT's relaxations found. A mean or a change counts from the starting surface. RPBE and rev-vdW-DF2 are single points on the r²SCAN+rVV10 structures and lattice, and of those only rev-vdW-DF2 has dispersion. The cell keeps the untreated lattice, so a modified layer can be strained. Energies have no zero-point, thermal or spin–orbit terms, and none is a barrier. Against measurements, r²SCAN+rVV10 overbound atoms on metals by a mean 12% of their bonds (28% for halogens), where RPBE erred by 5%, and its shifts of levels were off by 38%. Both missed our marks. A rebuilt layer's shift of levels depends on the structure that its search ended in, which all the methods share. In 76 such layers a second search moved it by a mean 22% (0.24 eV) in r²SCAN+rVV10, and by up to 2 eV, with a change of sign. It moved 78 plain overlayers' shifts by a mean 4%, and seven of those by 0.05 to 0.5 eV."}], "members": [{"member": "1.2 per nm², or 1/8 for each (1×1) cell of the unreconstructed face", "note": "Its own record lists a doubt.", "r²SCAN+rVV10": 0.39, "RPBE": 0.36, "rev-vdW-DF2": 0.32}, {"member": "2.3 per nm², or 1/4 for each (1×1) cell of the unreconstructed face", "note": "Its own record lists a doubt.", "r²SCAN+rVV10": 0.74, "RPBE": 0.67, "rev-vdW-DF2": 0.59}, {"member": "4.7 per nm², or 1/2 for each (1×1) cell of the unreconstructed face", "note": "Its own record lists a doubt.", "r²SCAN+rVV10": 1.22, "RPBE": 1.11, "rev-vdW-DF2": 0.96}, {"member": "7.0 per nm², or 3/4 for each (1×1) cell of the unreconstructed face", "note": "Its own record lists a doubt.", "r²SCAN+rVV10": 1.3, "RPBE": 1.12, "rev-vdW-DF2": 0.95}, {"member": "9.3 per nm², or 1 for each (1×1) cell of the unreconstructed face", "note": "Its own record lists a doubt.", "r²SCAN+rVV10": 1.4, "RPBE": 1.23, "rev-vdW-DF2": 1.05}, {"member": "14.0 per nm², or 3/2 for each (1×1) cell of the unreconstructed face", "note": "Its own record lists a doubt.", "r²SCAN+rVV10": 1.48, "RPBE": 1.35, "rev-vdW-DF2": 1.16}, {"member": "18.7 per nm², or 2 for each (1×1) cell of the unreconstructed face", "note": "Its own record lists a doubt.", "r²SCAN+rVV10": 1.18, "RPBE": 1.11, "rev-vdW-DF2": 0.93}], "agreement": {"margin": 0.03, "all methods": {"on_each_member's_sign": {"agree": 7, "disagree": 0}, "on_each_pair's_order": {"agree": 18, "disagree": 0, "too_close_to_tell": 3}}, "RPBE against r²SCAN+rVV10": {"on_each_member's_sign": {"agree": 7, "disagree": 0}, "on_each_pair's_order": {"agree": 18, "disagree": 0, "too_close_to_tell": 3}, "mean_difference": -0.109, "mean_absolute_difference_as_percent_of_the_mean_size": 9.9, "mean_absolute_difference_in_changes_between_members_as_percent_of_their_mean_size": 15.1}, "rev-vdW-DF2 against r²SCAN+rVV10": {"on_each_member's_sign": {"agree": 7, "disagree": 0}, "on_each_pair's_order": {"agree": 18, "disagree": 0, "too_close_to_tell": 3}, "mean_difference": -0.25, "mean_absolute_difference_as_percent_of_the_mean_size": 22.7, "mean_absolute_difference_in_changes_between_members_as_percent_of_their_mean_size": 27.8}}}, {"quantity": "the energy to take off Pd(g), in eV", "methods_and_checks": ["r²SCAN+rVV10. Each value is one local removal from the lowest structure that a search found, with ligands from within 5 Å. What stays behind was only relaxed, so a value is an upper bound, and can jump by several eV between members with the atom that was within reach and how well its hole heals. All the methods share those structures, so their agreement doesn't make such a jump a trend in etching. None has been checked against a measurement. RPBE and rev-vdW-DF2 are single points on the r²SCAN+rVV10 structures and lattice, and of those only rev-vdW-DF2 has dispersion. The cell keeps the untreated lattice, so a modified layer can be strained. Energies have no zero-point, thermal or spin–orbit terms, and none is a barrier."], "members": [{"member": "1.2 per nm², or 1/8 for each (1×1) cell of the unreconstructed face", "note": "Bonds cut: 7 Pd–Pd and 1 Pd–Cl. Its own record lists a doubt.", "r²SCAN+rVV10": 4.72, "RPBE": 3.18, "rev-vdW-DF2": 4.24}, {"member": "2.3 per nm², or 1/4 for each (1×1) cell of the unreconstructed face", "note": "Bonds cut: 7 Pd–Pd and 1 Pd–Cl. Its own record lists a doubt.", "r²SCAN+rVV10": 4.76, "RPBE": 3.24, "rev-vdW-DF2": 4.27}, {"member": "4.7 per nm², or 1/2 for each (1×1) cell of the unreconstructed face", "note": "Bonds cut: 7 Pd–Pd and 1 Pd–Cl. Its own record lists a doubt.", "r²SCAN+rVV10": 4.77, "RPBE": 3.36, "rev-vdW-DF2": 4.35}, {"member": "7.0 per nm², or 3/4 for each (1×1) cell of the unreconstructed face", "note": "Bonds cut: 7 Pd–Pd and 2 Pd–Cl. Its own record lists a doubt.", "r²SCAN+rVV10": 4.67, "RPBE": 3.1, "rev-vdW-DF2": 4.22}, {"member": "9.3 per nm², or 1 for each (1×1) cell of the unreconstructed face", "note": "Bonds cut: 6 Pd–Pd and 2 Pd–Cl. Its own record lists a doubt.", "r²SCAN+rVV10": 4.58, "RPBE": 3.22, "rev-vdW-DF2": 4.27}, {"member": "14.0 per nm², or 3/2 for each (1×1) cell of the unreconstructed face", "note": "Bonds cut: 6 Pd–Pd and 2 Pd–Cl. Its own record lists a doubt.", "r²SCAN+rVV10": 4.91, "RPBE": 3.53, "rev-vdW-DF2": 4.49}, {"member": "18.7 per nm², or 2 for each (1×1) cell of the unreconstructed face", "note": "Bonds cut: 2 Pd–Pd and 4 Pd–Cl. Its own record lists a doubt.", "r²SCAN+rVV10": 4.35, "RPBE": 2.87, "rev-vdW-DF2": 3.91}], "agreement": {"margin": 0.03, "all methods": {"on_each_member's_sign": {"agree": 7, "disagree": 0}, "on_each_pair's_order": {"agree": 15, "disagree": 2, "too_close_to_tell": 4}}, "RPBE against r²SCAN+rVV10": {"on_each_member's_sign": {"agree": 7, "disagree": 0}, "on_each_pair's_order": {"agree": 17, "disagree": 2, "too_close_to_tell": 2}, "mean_difference": -1.47, "mean_absolute_difference_as_percent_of_the_mean_size": 31.3, "mean_absolute_difference_in_changes_between_members_as_percent_of_their_mean_size": 49.3}, "rev-vdW-DF2 against r²SCAN+rVV10": {"on_each_member's_sign": {"agree": 7, "disagree": 0}, "on_each_pair's_order": {"agree": 15, "disagree": 1, "too_close_to_tell": 5}, "mean_difference": -0.43, "mean_absolute_difference_as_percent_of_the_mean_size": 9.2, "mean_absolute_difference_in_changes_between_members_as_percent_of_their_mean_size": 32.1}}}, {"quantity": "the energy to take off PdCl₂(g), in eV", "methods_and_checks": ["r²SCAN+rVV10. Each value is one local removal from the lowest structure that a search found, with ligands from within 5 Å. What stays behind was only relaxed, so a value is an upper bound, and can jump by several eV between members with the atom that was within reach and how well its hole heals. All the methods share those structures, so their agreement doesn't make such a jump a trend in etching. None has been checked against a measurement. RPBE and rev-vdW-DF2 are single points on the r²SCAN+rVV10 structures and lattice, and of those only rev-vdW-DF2 has dispersion. The cell keeps the untreated lattice, so a modified layer can be strained. Energies have no zero-point, thermal or spin–orbit terms, and none is a barrier."], "members": [{"member": "2.3 per nm², or 1/4 for each (1×1) cell of the unreconstructed face", "note": "Bonds cut: 7 Pd–Pd and 4 Pd–Cl. It had none of its 2 ligands, and took 2 from other atoms. Its own record lists a doubt.", "r²SCAN+rVV10": 5.64, "RPBE": 3.48, "rev-vdW-DF2": 5.09}, {"member": "4.7 per nm², or 1/2 for each (1×1) cell of the unreconstructed face", "note": "Bonds cut: 7 Pd–Pd and 3 Pd–Cl. It had 1 of its 2 ligands, and took 1 from other atoms. Its own record lists a doubt.", "r²SCAN+rVV10": 5.43, "RPBE": 3.23, "rev-vdW-DF2": 4.96}, {"member": "7.0 per nm², or 3/4 for each (1×1) cell of the unreconstructed face", "note": "Bonds cut: 7 Pd–Pd and 5 Pd–Cl. It had 2 of its 2 ligands already. Its own record lists a doubt.", "r²SCAN+rVV10": 4.71, "RPBE": 2.08, "rev-vdW-DF2": 4.22}, {"member": "9.3 per nm², or 1 for each (1×1) cell of the unreconstructed face", "note": "Bonds cut: 1 Pd–Pd and 4 Pd–Cl. It had 2 of its 2 ligands already. Its own record lists a doubt.", "r²SCAN+rVV10": 3.06, "RPBE": 1.1, "rev-vdW-DF2": 2.81}, {"member": "14.0 per nm², or 3/2 for each (1×1) cell of the unreconstructed face", "note": "Bonds cut: 4 Pd–Cl. It had 2 of its 2 ligands already. Its own record lists a doubt.", "r²SCAN+rVV10": 3.96, "RPBE": 2.24, "rev-vdW-DF2": 3.7}, {"member": "18.7 per nm², or 2 for each (1×1) cell of the unreconstructed face", "note": "Bonds cut: 4 Pd–Cl and 1 Pd–Pd. It had 2 of its 2 ligands already. Its own record lists a doubt.", "r²SCAN+rVV10": 4.29, "RPBE": 2.29, "rev-vdW-DF2": 3.97}], "agreement": {"margin": 0.03, "all methods": {"on_each_member's_sign": {"agree": 6, "disagree": 0}, "on_each_pair's_order": {"agree": 13, "disagree": 2}}, "RPBE against r²SCAN+rVV10": {"on_each_member's_sign": {"agree": 6, "disagree": 0}, "on_each_pair's_order": {"agree": 13, "disagree": 2}, "mean_difference": -2.11, "mean_absolute_difference_as_percent_of_the_mean_size": 46.8, "mean_absolute_difference_in_changes_between_members_as_percent_of_their_mean_size": 30.6}, "rev-vdW-DF2 against r²SCAN+rVV10": {"on_each_member's_sign": {"agree": 6, "disagree": 0}, "on_each_pair's_order": {"agree": 15, "disagree": 0}, "mean_difference": -0.39, "mean_absolute_difference_as_percent_of_the_mean_size": 8.6, "mean_absolute_difference_in_changes_between_members_as_percent_of_their_mean_size": 13.2}}}]}